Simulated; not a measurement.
{"formula": "Ba5Nb4O15", "space_group": "P-3m1", "property": "the gap, split-off energies, and Rashba and valley splittings of an insulator", "method": {"name": "a study of the band edges with spin–orbit coupling, starting from the crystal as relaxed in r²SCAN", "program": "dft", "settings": {"functional": "r2SCAN"}, "run_in": "r²SCAN with spin–orbit coupling", "as_run": ["The DFT code calculated the crystal again in r²SCAN with spin–orbit coupling, self-consistently and with no atom moved."], "in_general": "The DFT code finds the band edges self-consistently with spin–orbit coupling, on the ground state's structure. A Rashba or other linear coefficient is half the slope at which the spins' branches part, from where time reversal joins them. In r²SCAN, split-off energies lie typically 5% under the measurements in Carrier and Wei (arXiv:cond-mat/0403409). One giant Rashba splitting matches Sakano's photoemission (arXiv:1205.3005). The gaps are too narrow. The DFT code gives the levels and spins. Our own scripts take their differences and slopes, and take the crystal field out of a split-off energy by Hopfield's model."}, "notes": ["The DFT code calculated the crystal again in r²SCAN with spin–orbit coupling, self-consistently and with no atom moved.", "The crystal has an inversion, which with time reversal keeps every level twofold, so no band's spins are split."], "caution": "Some of these results are doubtful; see the notes after them.", "structure": {"cell": {"a": 5.811, "c": 11.821}, "sites": [["Ba", "1a", 0, 0, 0], ["Ba", "2d", "1/3", "2/3", 0.2083], ["Ba", "2d", "1/3", "2/3", 0.5708], ["Nb", "2c", 0, 0, 0.317], ["Nb", "2d", "1/3", "2/3", 0.8948], ["O", "3e", 0.5, 0, 0], ["O", "6i", 0.1634, 0.8366, 0.3871], ["O", "6i", 0.1696, 0.8304, 0.8082]], "relaxed_in": "r²SCAN", "starting_structure": "a measured one from the Crystallography Open Database"}, "values": {"band_gap_with_spin–orbit_coupling_in_r²SCAN_in_eV": 3.2, "split-off_energy_of_the_valence_edge_in_r²SCAN_in_eV": null, "spin_splitting_at_the_valence_edge_in_r²SCAN_in_meV": 0, "linear_coefficient_of_the_valence_edge's_spin_splitting_in_r²SCAN_in_eV_Å": 0, "share_of_Rashba's_pattern_in_the_valence_edge's_spins_in_r²SCAN_in_%": 0, "share_of_the_valence_edge's_spins_on_one_axis_in_r²SCAN_in_%": null, "overall_share_of_the_valence_edge's_spins_on_one_axis_in_r²SCAN_in_%": null, "split-off_energy_of_the_conduction_edge_in_r²SCAN_in_eV": null, "spin_splitting_at_the_conduction_edge_in_r²SCAN_in_meV": 0, "linear_coefficient_of_the_conduction_edge's_spin_splitting_in_r²SCAN_in_eV_Å": 0, "share_of_Rashba's_pattern_in_the_conduction_edge's_spins_in_r²SCAN_in_%": 0, "share_of_the_conduction_edge's_spins_on_one_axis_in_r²SCAN_in_%": null, "overall_share_of_the_conduction_edge's_spins_on_one_axis_in_r²SCAN_in_%": null, "valley_splitting_of_the_valence_edge_in_r²SCAN_in_meV": 0}, "notes_on_the_results": {"notes": ["Band gap with the coupling: 3.20 eV, indirect, from A to Γ, against 3.21 eV without it. At the conduction edge's k-point the direct gap is only 14 meV wider.", "Without the coupling, the valence edge at A has three levels within 14 meV. With it, the second pair of levels there lies 5.0 meV lower than the first, and the third 30 meV lower. The closest fit to one threefold level has a split-off energy of 26 meV. That doesn't count as a value, since unrelated levels can fit so small an energy by chance.", "Without the coupling, the conduction edge at Γ has three levels within 126 meV. With it, the second pair of levels there lies 118 meV higher than the first, and the third 181 meV higher. The closest fit to one threefold level has a split-off energy of 86 meV, with the reverse of the coupling's sign in p orbitals. That doesn't count as a value, since unrelated levels can fit an energy so far under their spread by chance."]}, "run_times": {"this_calculation": ["r²SCAN+SOC single point with band energies (24 atoms, 36 k-points, with a search for the band edges over many further k-points): 8.6 min on 16 vCPUs (AMD EPYC)."]}}